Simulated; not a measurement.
{"formula": "MnP2O7", "space_group": "P-1", "property": "magnetic ordering temperature, exchange couplings and magnons", "method": {"name": "r²SCAN+U (U = 1.7 eV on Mn) fit to collinear orders' energies, with a classical Monte Carlo", "program": "The DFT code and UppASD 6.0.2", "known_error": "On oxides and fluorides with a U it was mostly too low, and came within a quarter of the measured ordering temperature for 7 of 9 in our first test but only 1 of 11 in a second, where it gave 0.1 to 2 times the measured one, and it was far too high for a ferromagnetic iodide."}, "notes": ["These values belong to the calculated collinear order, which may well not be the real one, and another order would have others.", "The couplings are from the energies of collinear orders, with the relaxed crystal held. 14 runs were made, in cells of up to 40 atoms. The k-meshes have 20 to 48 points.", "The model leaves out anisotropy, which can hold a collinear order against a small gain.", "The Curie–Weiss temperature is much rougher than an ordering temperature, and can have the wrong sign where couplings compete.", "A coupling's neighbours are the number of such pairs that an atom of its first site has, on average.", "With the same couplings, quantum spins S would have mean-field and Curie–Weiss temperatures (S + 1)/S times as large as these classical ones.", "With a U the couplings and magnons may still be too strong. Classical spins order too low, which can hide that in the temperature.", "An element's sites are numbered as they come in the structure.", "The remaining notes are on the crystal's structure and ground state.", "In our tests on oxides, the gap in r²SCAN with a U missed measured ones by 0.5 eV on average, and was about as often too wide as too narrow.", "r²SCAN+U can choose the wrong magnetic order, or give one to a crystal that really has none."], "caution": "Some of these results are doubtful; see the notes after them.", "values": {"neel_temperature_K": null, "mean_field_temperature_K": null, "curie_weiss_temperature_K": -8.4, "model_keeps_the_order": false, "magnon_bandwidth_meV": null, "mean_spins_with_what_they_induce_μB": {"Mn1": 3.0, "Mn2": 3.0}, "chief_couplings": [{"pair": "Mn1–Mn1", "distance_Å": 4.68, "neighbours": 2, "spins": "parallel", "J_meV": -1.88}, {"pair": "Mn1–Mn1", "distance_Å": 6.74, "neighbours": 2, "spins": "opposed", "J_meV": -0.06}, {"pair": "Mn2–Mn2", "distance_Å": 4.68, "neighbours": 2, "spins": "parallel", "J_meV": 0.17}, {"pair": "Mn1–Mn2", "distance_Å": 5.13, "neighbours": 2, "spins": "opposed", "J_meV": -0.72}, {"pair": "Mn1–Mn2", "distance_Å": 5.41, "neighbours": 2, "spins": "parallel", "J_meV": 0.31}, {"pair": "Mn1–Mn2", "distance_Å": 5.99, "neighbours": 2, "spins": "parallel", "J_meV": 1.0}, {"pair": "Mn1–Mn2", "distance_Å": 6.04, "neighbours": 2, "spins": "opposed", "J_meV": -0.77}]}, "structure": {"cell": {"a": 4.684, "b": 6.744, "c": 7.778, "alpha": 91.31, "beta": 92.82, "gamma": 105.45}, "sites": [["Mn", "1a", 0, 0, 0], ["Mn", "1h", 0.5, 0.5, 0.5], ["P", "2i", 0.0229, 0.6378, 0.2616], ["P", "2i", 0.3886, 0.7544, 0.8109], ["O", "2i", 0.1231, 0.8289, 0.1579], ["O", "2i", 0.1452, 0.3331, 0.5816], ["O", "2i", 0.1929, 0.534, 0.864], ["O", "2i", 0.2045, 0.9081, 0.8236], ["O", "2i", 0.2954, 0.5626, 0.3047], ["O", "2i", 0.3448, 0.2093, 0.0618], ["O", "2i", 0.4548, 0.7344, 0.622]], "relaxed_in": "r²SCAN+U (U = 1.7 eV on Mn)", "starting_structure": "a calculated one from the Materials Project"}, "ground_state": {"method": "r²SCAN+U", "program": "dft", "energy_above_hull_meV_per_atom": 0, "magnetic_order": "antiferromagnetic"}, "notes_on_the_results": {"notes": ["Some of its fitted couplings may be false, so none of these values can be relied on.", "They are fitted to E = −Σ J e·e over pairs of unit vectors, so a positive J favours parallel spins. There are 7 couplings, out to 6.7 Å, which take in those of longer bonds. The fit misses the energies by 0.01 meV per spin, where those energies span 5.6 meV per spin.", "All of one atom's couplings add up to: Mn1 +1.96, Mn2 +5.93 meV. In such a sum each counts as positive where it favours this order. In the model, parallel spins lie 3.1 meV per spin above this order, with the structure held.", "Cooled in UppASD, the model ends in a spiral or canted state, 0.19 meV per spin below this order. That gain is 8.9% of the cooled state's energy. In that state the Mn1–Mn1 pairs at 4.68 Å that are parallel in this order have a mean cosine of −0.11, and the Mn1–Mn2 pairs at 6.04 Å that are opposed in this order have a mean cosine of −0.66.", "In a classical Monte Carlo (UppASD) the cooled state orders at 9.0 K, against 17 K in mean field. Since that state isn't the collinear order that was calculated, neither of its temperatures is given as a value.", "The fit has strong couplings of opposite signs at about 6.0 Å. They may stand in for a longer bond that it lacks, in which case its ordering temperature and magnons may be far off."]}, "run_times": {"this_property": ["r²SCAN+U single point, 14 runs (spin-polarised): from 9 s (20 atoms, 48 k-points) to 30 s (40 atoms, 36 k-points) on 16 vCPUs (AMD EPYC), summing to 3.8 min.", "UppASD, classical Heisenberg Monte Carlo temperature scan with the model's ground state (4 spins and 22 couplings per cell, supercells of some thousands of spins): 23 s on 16 vCPUs (AMD EPYC).", "Together these used 67 vCPU-minutes."]}}